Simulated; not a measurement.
{"formula": "CuInP2Se6", "space_group": "P-31c", "property": "refractive index and optical absorption", "method": {"name": "r²SCAN+rVV10 by independent particles, moved to HSE06's gap, without excitons, local fields, phonons or spin–orbit coupling", "program": "dft", "known_error": "In our tests on 54 crystals with direct gaps over 1.2 eV, it missed the refractive index measured below the gap by 3% on average, while Abbe numbers were about a quarter too high, and absorption near the edge was often only half the measured."}, "notes": ["The onsets share the error of HSE06's gap. In our tests on 80 compounds of Cu or Ag, HSE06 missed the measured gap by 0.35 eV on average, and was usually too narrow.", "The remaining notes are on the crystal's structure and ground state.", "A real form can lie above another if it is made at high pressure or temperature. DFT can also misrank two forms, as r²SCAN puts rutile above anatase, and hcp Co above bcc.", "r²SCAN+rVV10 puts Cu's and Ag's filled d levels too high, so such a compound's gap is typically 0.6 to 1.1 eV too narrow, and can close."], "caution": "Some of these results are doubtful; see the notes after them.", "structure": {"cell": {"a": 6.369, "c": 13.322}, "sites": [["Cu", "2c", "1/3", "2/3", 0.25], ["In", "2a", 0, 0, 0.25], ["P", "4f", "1/3", "2/3", 0.6657], ["Se", "12i", 0.0064, 0.3474, 0.1225]], "relaxed_in": "r²SCAN+rVV10", "starting_structure": "a calculated one from the Materials Project"}, "values": {"refractive_index_at_long_wavelengths": 2.93, "electronic_permittivity": 8.57, "refractive_index_at_589_nm": 3.41, "refractive_index_at_589_nm_by_polarisation": {"across c": 3.64, "along c": 2.89}, "birefringence_at_long_wavelengths": 0.515, "birefringence_at_589_nm": 0.745, "abbe_number": null, "onset_of_direct_absorption_at_1_per_μm_eV": 1.7, "onset_above_band_gap_eV": 0.44, "onset_of_direct_absorption_at_10_per_μm_eV": 2.48, "direct_absorption_at_589_nm_per_μm": 4.5, "efficiency_of_an_ideal_solar_cell_0.5_μm_thick_by_direct_absorption_percent": 21.6}, "ground_state": {"method": "r²SCAN+rVV10", "program": "dft", "energy_above_hull_meV_per_atom": 13, "magnetic_order": "none"}, "notes_on_the_results": {"notes": ["Every transition is moved up by 0.73 eV, which makes the least direct gap 1.27 eV, as in HSE06. That is also its band gap, to within 0.02 eV.", "The transition across r²SCAN+rVV10's least direct gap, at Γ, is forbidden or nearly so: its Kane energy 2|p|²/m is under 0.01 eV. The first transition at that point whose mean Kane energy is 1 eV or more lies 1.18 eV higher.", "Direct absorption that is under 1 per μm, but can still matter in a thick piece, begins at the least direct gap of 1.27 eV.", "Some polarisation reaches 1 per μm at 1.63 eV, and at 1.95 eV all of them do, a spread of 0.33 eV. By axis, it is first reached at 1.63 eV across c and 1.95 eV along c.", "Up to 8 eV, the mean ε₂, smoothed, has peaks of 11 at 3.5 eV, 11 at 5.6 eV and 9.9 at 7.4 eV.", "Light of 589 nm lies above the direct gap, so the index there is the real part of a complex one, which we haven't tested and which can change fast with the wavelength. The mean index rises by 0.2596 from 656 to 486 nm, for an Abbe number of 9.3, which doesn't count, since the crystal absorbs at or near those wavelengths.", "Sunlight (AM1.5G) offers 36.9 mA/cm² above the band gap of 1.27 eV, of which a film 500 nm thick on a mirror, with no reflection at its front, absorbs 24.5. With only the radiative loss of a perfect absorber with that gap, a film's efficiency would be 21.6%. That is as uncertain as the absorption near the edge.", "The shift exceeds the gap that it corrects, so the strength of the absorption near the edge is uncertain. Local fields would lower the index and the absorption most for light polarised perpendicular to its layers. In our tests on four layered semiconductors, that index less the one within the layers was 0.2 to 0.6 too high, so a large birefringence may be half the real one, and a small one many times too small or of the wrong sign.", "The remaining notes are on the crystal's structure and ground state.", "The crystal lies 13 meV per atom above another structure of this formula, one from our own calculations in space group P31c."]}, "run_times": {"this_property": ["HSE06 single point with band energies (20 atoms, 48 k-points, bands at 5 k-points): 88 s on 16 vCPUs (AMD EPYC).", "r²SCAN+rVV10 single point with independent-particle optics, 2 runs (20 atoms, 75 k-points): 66 s (1 k-point for the optics, 30 empty bands) and 20 min (87 empty bands) on 4 vCPUs (AMD EPYC).", "Together these used 1.8 vCPU-hours."]}}